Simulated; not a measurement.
{"formula": "Fe3IrP8", "space_group": "P2/m", "property": "relaxed structure and formation energy", "method": {"name": "r²SCAN", "program": "dft", "known_error": "On magnetic metals in our tests, it missed measured formation enthalpies by 0.08 eV per atom and volumes by 2% on average. Its competing phases and elements may have used any of our builds. Put on one zero, their energies agreed within 0.13 meV per atom in nine of ten, but about one magnetic run in fifty ended in another state."}, "notes": ["A learned potential took the relaxation's first steps, and DFT finished it. No distortion of lower symmetry was looked for, except any that an order of spins or orbitals brings, so the crystal may be unstable against one.", "The values with spin–orbit coupling rest on a further run, with no atom moved and the spins started along c. All the others leave it out.", "The hull is built from a list of measured and predicted phases of these elements, in the same method. Most of those were relaxed by a learned potential and then loosely by DFT, which in a few left the potential's cell as it was.", "In our tests the cohesive energies of 22 transition metals missed by 0.4 eV per atom on average, and a compound carries its elements' errors in proportion.", "The states at the Fermi level are averaged over about 0.1 eV.", "A label such as Fe1 counts that element's sites, in the structure's order.", "Our list of phases has no other structure of this formula, so none was compared.", "r²SCAN puts the magnetic metals Cr, Fe and Co too low in energy beside many of their compounds, so one that has been made can seem unstable, most of all where that element is among its competing phases. In our tests, the formation energies of CoSb, Co₂P, Zr₂Co, HfCo₂, FeGe, FeSi and Cr₃Si lay about 0.1 to 0.2 eV per atom above measured ones, but those of Pt's alloys with Cr or Fe (CrPt₃, FePt, FePt₃ and Fe₃Pt) lay about as far below.", "r²SCAN can give a metal moments that are too large, or that the real one lacks, and can choose the wrong order."], "caution": "Some of these results are doubtful; see the notes after them.", "values": {"formation_energy_eV_per_atom": -0.478, "energy_above_hull_meV_per_atom": 62, "cohesive_energy_eV_per_atom": 4.5, "band_gap_eV": 0.0, "states_at_fermi_level_per_eV_per_atom": 0.14, "unenhanced_sommerfeld_coefficient_mJ_per_K2_per_mol_of_atoms": 0.33, "density_g_per_cm3": 6.34, "volume_Å3_per_atom": 13.26, "magnetic_order": "ferromagnetic", "kind_of_order_is_decided_in_this_method": false, "net_moment_μB_per_formula_unit": 0.93, "formation_energy_with_spin_orbit_eV_per_atom": -0.476, "band_gap_with_spin_orbit_eV": 0.0, "states_at_fermi_level_with_spin_orbit_per_eV_per_atom": 0.14, "dimensions_of_bonding": 3, "is_polar": false, "nearest_neighbours_Å": {"Fe–P": 2.19, "P–P": 2.22, "Ir–P": 2.38}, "neighbours": {"Fe1 and Fe2": "6 P at 2.19 to 2.27 Å and 2 Fe at 2.82 Å [FeP₆ octahedron, angles 77 to 103°]", "Ir": "6 P (4 at 2.38 and 2 at 2.39 Å) and 2 Ir at 2.82 Å [IrP₆ octahedron, angles 73 to 107°]", "P1": "2 Fe at 2.23 Å, 1 P at 2.23 Å and 1 Ir at 2.39 Å", "P2 and P3": "1 P at 2.23 to 2.25 Å and 3 Fe at 2.25 to 2.27 Å", "P4": "1 Fe at 2.19 Å, 1 P at 2.22 Å and 2 Ir at 2.38 Å"}, "lowest_mixture_of_other_formulas": [{"formula": "FeP2", "space_group": "Pnnm", "share_of_atoms": 0.5, "formation_energy_eV_per_atom": -0.433, "structure_is_from": "the Materials Project"}, {"formula": "IrP3", "space_group": "Im-3", "share_of_atoms": 0.333, "formation_energy_eV_per_atom": -0.746, "structure_is_from": "the Materials Project"}, {"formula": "FeP", "space_group": "Pnma", "share_of_atoms": 0.167, "formation_energy_eV_per_atom": -0.45, "structure_is_from": "the Materials Project"}], "energy_above_that_mixture_meV_per_atom": 62}, "structure": {"cell": {"a": 4.956, "b": 2.823, "c": 11.377, "beta": 89.99}, "sites": [["Fe", "1a", 0, 0, 0], ["Fe", "2n", 0.4972, 0.5, 0.7525], ["Ir", "1c", 0, 0, 0.5], ["P", "2m", 0.174, 0, 0.6955], ["P", "2m", 0.1777, 0, 0.1818], ["P", "2n", 0.3264, 0.5, 0.936], ["P", "2n", 0.3487, 0.5, 0.4279]], "relaxed_in": "r²SCAN", "before_relaxation": {"source": "a calculated one, made by putting other elements into a structure from the Materials Project or the Crystallography Open Database and relaxing it with the learned potential PET-OMat", "space_group": "P2/m", "cell": {"a": 4.999, "b": 2.791, "c": 11.416, "beta": 90.15}, "sites": [["Fe", "1a", 0, 0, 0], ["Fe", "2n", 0.4958, 0.5, 0.7534], ["Ir", "1c", 0, 0, 0.5], ["P", "2m", 0.1701, 0, 0.6951], ["P", "2m", 0.1751, 0, 0.1798], ["P", "2n", 0.328, 0.5, 0.9363], ["P", "2n", 0.3508, 0.5, 0.428]]}}, "notes_on_the_results": {"notes": ["Through its 6 P, Fe1 shares edges with 2 Fe, and corners with 8 Fe (Fe–P–Fe 124 to 126°). Through its 6 P, Fe2 shares edges with 2 Fe, and corners with 4 Fe (Fe–P–Fe 124 to 126°) and 4 Ir. Through its 6 P, Ir shares edges with 2 Ir, and corners with 8 Fe.", "The formation energy is relative to ferromagnetic bcc Fe, fcc Ir and black P (measured enthalpies usually start from red P or else from white P, which lies higher).", "The magnetic order is undecided, since the lowest states are too close to rank with confidence."]}, "run_times": {"relaxation_and_ground_state": ["r²SCAN single point, 2 runs (12 atoms): 10 s (56 k-points, spin-polarised) and 13 s (288 k-points, light settings) on 4 vCPUs (AMD EPYC).", "r²SCAN single point, 35 runs (spin-polarised): from 7 s (12 atoms, 288 k-points, light settings) to 57 s (24 atoms, 160 k-points, light settings) on 16 vCPUs (AMD EPYC), summing to 15 min.", "r²SCAN relaxation, 8 runs (spin-polarised): from 13 s (12 atoms, 240 k-points, 6 steps) to 79 s (24 atoms, 120 k-points, 8 steps) on 16 vCPUs, summing to 5.4 min.", "r²SCAN single point (24 atoms, 160 k-points, spin-polarised, light settings): 62 s on 16 vCPUs (AMD EPYC).", "r²SCAN single point with band energies, 3 runs (12 atoms, 640 k-points, spin-polarised): from 18 s (bands at 42 k-points) to 29 s (bands at 376 k-points) on 16 vCPUs (AMD EPYC), summing to 66 s.", "r²SCAN single point with density of states (12 atoms, 120 k-points, 960-point k-mesh for the density of states, spin-polarised): 18 s on 16 vCPUs (AMD EPYC).", "r²SCAN+SOC single point with density of states (12 atoms, 120 k-points, 960-point k-mesh for the density of states): 65 s on 16 vCPUs (AMD EPYC).", "Together these used 6.3 vCPU-hours."]}}